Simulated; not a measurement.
{"formula": "TaGa2Al", "space_group": "I4/mmm", "property": "plasma frequency and Fermi velocity", "method": {"name": "r²SCAN", "program": "The DFT code and BoltzTraP2 26.3.1", "known_error": "In our tests on 28 metals, its plasma frequencies missed the measured ones by 13% in the median and were mostly too high, most of all in the magnets Fe and FeSn, at 1.7 and 2.6 times the measured."}, "notes": ["BoltzTraP2 interpolated the bands from 5252 irreducible k-points. The sums over the Fermi surface are at 300 K, without spin–orbit coupling. The plasma frequency is Drude's, unscreened. All electrons are taken to have one mean free path λ, which isn't calculated. Correlations that make electrons heavier are left out."], "structure": {"cell": {"a": 3.808, "c": 8.53}, "sites": [["Ta", "2a", 0, 0, 0], ["Ga", "4d", 0, 0.5, 0.25], ["Al", "2b", 0, 0, 0.5]], "relaxed_in": "r²SCAN", "starting_structure": "a calculated one from the Open Quantum Materials Database"}, "values": {"plasma_frequency_eV": 2.1, "rms_fermi_velocity_1e5_m_per_s": 4.14, "resistivity_times_mean_free_path_1e-16_ohm_m2": 50.7, "lowest_plasma_frequency_eV": 1.73, "highest_plasma_frequency_eV": 2.68, "resistivity_times_mean_free_path_along_best_axis_1e-16_ohm_m2": 31.4, "resistivity_times_mean_free_path_along_worst_axis_1e-16_ohm_m2": 73.1}, "ground_state": {"method": "r²SCAN", "program": "dft", "energy_above_hull_meV_per_atom": 66, "magnetic_order": "none"}, "notes_on_the_results": {"notes": ["The plasma frequency is 1.73 eV in the ab plane and 2.68 along c, with a root mean square of 2.10. On their own k-mesh, these sums have 0.15 states per eV and atom at the Fermi level.", "The resistivity times λ is 73.1 × 10⁻¹⁶ Ω m² in the ab plane and 31.4 along c, with a harmonic mean of 50.7.", "The remaining notes are on the crystal's structure and ground state.", "The crystal lies 66 meV per atom above another structure of this formula, one from Alexandria in space group I-4m2."]}, "run_times": {"this_property": ["r²SCAN single point with band energies, 7 runs (4 atoms, 800 k-points): from 7 s (bands at 114 k-points) to 14 s (bands at 320 k-points) on 4 vCPUs (Intel Xeon), summing to 74 s.", "r²SCAN single point with band energies, 3 runs (4 atoms, 800 k-points): from 6 s (bands at 1,881 k-points) to 12 s (bands at 2,626 k-points) on 16 vCPUs, summing to 30 s.", "BoltzTraP2, band interpolation and Boltzmann transport, 4 runs (4 atoms, 4 bands): from 6 s (114 irreducible k-points) to 24 s (1,881 irreducible k-points) on 4 vCPUs (Intel Xeon), summing to 44 s.", "BoltzTraP2, band interpolation and Boltzmann transport (4 atoms, 4 bands, 5,252 irreducible k-points): 1.9 min on 32 vCPUs (Intel Xeon).", "Together these used 76 vCPU-minutes."]}}